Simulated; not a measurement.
{"formula": "Sr2Fe3O3Se2", "space_group": "Pbam", "property": "phonon spectrum", "method": {"name": "harmonic phonons by finite displacements in r²SCAN", "program": "The DFT code for the forces and phonopy 4.13 for the interpolation, with our own scripts for the force constants and sums", "known_error": "In our tests of r²SCAN on magnetic insulators, mostly with a U, the highest optical frequency at Γ, without any longitudinal shift, was typically 1% from the measured one and at worst 35% (17 crystals), and the entropy, which lacks the spins' part, up to 22% too low (4)."}, "notes": ["The force constants are from frozen waves at 8 distinct wavevectors, on a superlattice that is at least 7 Å across.", "Its magnetic state has less symmetry than its space group, as has any distortion that comes with it, which can split modes, and where it makes two kinds of one named point, the softer is listed.", "The LO–TO splitting is from Born charges and ε∞ found by perturbation theory with PBEsol+U, on the crystal as relaxed in PBEsol+U, with a U of 3.5 eV on Fe, so the longitudinal modes and the highest frequency are less sure than the rest.", "The optical frequencies at Γ are without the shift of the longitudinal modes.", "On a superlattice under 10 Å across the displacements may be off by 5% or more, since it has few of the long waves on which they rest.", "The sums over the modes are given whether or not the crystal survives to each temperature, and leave out anharmonicity, thermal expansion and the spins' part.", "An instability between the calculated wavevectors could be missed, as could a weak one to a uniform strain.", "The Debye temperature is that of a Debye spectrum with the same mean frequency, and can lie far from the usual one, which rests on the sound waves.", "The dispersion's lines are in the reciprocal axes of the conventional cell, and run from Γ up to the wave that doubles the primitive cell. A point with * is interpolated, which is least sure for the lowest branches, and can make a real mode imaginary. At ζ = 0 the longitudinal modes have their shift for that direction. On a superlattice under 10 Å across, a low mode with * can be off by half or more, as one was in our test of HfVGe. The moments make some equivalent directions unlike. Each line is only one of those, and its indices don't say which.", "Wavevectors q are in the reciprocal axes of the conventional cell.", "The remaining notes are on the crystal's structure and ground state.", "r²SCAN can choose the wrong magnetic order, or give one to a crystal that really has none.", "r²SCAN puts the magnetic metals Cr, Fe and Co too low in energy beside many of their compounds, so this crystal's energy above the hull may be too high."], "caution": "The crystal's structure or ground state is in some doubt; see the notes after the results.", "structure": {"cell": {"a": 7.81, "b": 10.266, "c": 3.947}, "sites": [["Sr", "4g", 0.0914, 0.3493, 0], ["Fe", "2a", 0, 0, 0], ["Fe", "4h", 0.2435, 0.5868, 0.5], ["O", "2d", 0, 0.5, 0.5], ["O", "4g", 0.2329, 0.0824, 0], ["Se", "4h", 0.0988, 0.8348, 0.5]], "relaxed_in": "r²SCAN", "starting_structure": "a calculated one from the Open Quantum Materials Database"}, "values": {"has_imaginary_modes": false, "highest_frequency_cm-1": 577, "optical_frequencies_at_gamma_cm-1": [46, 65, 76, 85, 90, 93, 101, 103, 107, 109, 110, 115, 121, 122, 123, 124, 130, 134, 138, 140, 142, 145, 148, 150, 151, 154, 156, 157, 160, 162, 164, 168, 169, 177, 178, 194, 196, 196, 199, 254, 256, 268, 271, 276, 280, 288, 325, 365, 376, 386, 413, 466, 469, 501, 502, 504, 506], "highest_longitudinal_frequency_at_gamma_cm-1": 577, "frequencies_at_zone_boundary_cm-1": {"q = (0, 1/2, 0)": [39, 39, 48, 49, 60, 60, 73, 75, 100, 101, 106, 106, 112, 113, 114, 114, 123, 123, 131, 132, 139, 140, 142, 142, 148, 149, 152, 153, 157, 158, 164, 164, 166, 168, 168, 170, 180, 180, 194, 194, 198, 199, 258, 260, 269, 270, 277, 278, 321, 324, 375, 375, 397, 401, 473, 475, 502, 502, 504, 505], "q = (1/2, 1/2, 0)": [41, 41, 59, 60, 75, 76, 84, 84, 91, 94, 103, 104, 108, 110, 115, 117, 119, 120, 128, 130, 130, 130, 141, 142, 146, 147, 148, 150, 156, 156, 157, 157, 168, 169, 172, 173, 177, 177, 186, 188, 213, 214, 247, 248, 272, 273, 296, 297, 298, 298, 391, 395, 422, 424, 467, 471, 498, 502, 505, 508], "q = (1/2, 0, 0)": [50, 50, 67, 67, 72, 72, 82, 83, 93, 94, 100, 100, 106, 107, 107, 107, 118, 119, 128, 128, 130, 130, 144, 144, 148, 148, 153, 153, 156, 157, 162, 163, 164, 166, 167, 169, 177, 178, 188, 188, 213, 213, 252, 253, 272, 273, 281, 281, 309, 309, 384, 385, 433, 435, 465, 469, 498, 501, 506, 508], "q = (0, 0, 1/2)": [74, 89, 94, 96, 96, 98, 100, 103, 103, 108, 112, 117, 119, 120, 121, 122, 124, 126, 133, 133, 138, 139, 140, 141, 155, 156, 156, 162, 164, 170, 171, 173, 177, 178, 179, 182, 191, 207, 211, 219, 244, 251, 262, 266, 268, 276, 277, 278, 307, 311, 378, 379, 396, 401, 404, 404, 510, 525, 529, 542], "q = (1/2, 0, 1/2)": [80, 81, 86, 89, 100, 101, 104, 105, 108, 109, 113, 114, 115, 115, 119, 122, 123, 123, 126, 126, 135, 136, 145, 145, 152, 152, 156, 158, 165, 167, 168, 169, 175, 175, 188, 190, 218, 219, 219, 220, 237, 237, 263, 264, 272, 273, 275, 276, 316, 316, 362, 367, 378, 380, 426, 427, 504, 507, 543, 547], "q = (0, 1/2, 1/2)": [82, 83, 93, 95, 98, 99, 100, 101, 107, 109, 110, 111, 121, 122, 122, 122, 127, 128, 130, 131, 136, 139, 143, 144, 152, 153, 158, 160, 167, 167, 171, 172, 177, 177, 180, 181, 199, 199, 215, 215, 247, 249, 264, 265, 271, 271, 278, 278, 309, 310, 378, 379, 397, 397, 404, 405, 519, 519, 533, 534], "q = (1/2, 1/2, 1/2)": [85, 86, 87, 90, 96, 97, 106, 107, 108, 109, 111, 111, 115, 115, 121, 122, 124, 127, 128, 128, 132, 134, 144, 145, 151, 151, 157, 160, 164, 166, 169, 169, 174, 175, 186, 188, 218, 219, 219, 220, 237, 238, 263, 264, 273, 274, 274, 275, 315, 316, 362, 367, 378, 380, 426, 426, 504, 507, 543, 547]}, "dispersion_cm-1": {"(ζ, 0, 0)": {"ζ = 0": [0, 0, 0, 46, 65, 79, 85, 90, 93, 102, 103, 109, 110, 113, 115, 121, 123, 123, 124, 130, 134, 138, 140, 145, 146, 150, 150, 152, 154, 156, 157, 160, 162, 164, 169, 177, 179, 189, 194, 196, 196, 199, 255, 268, 270, 271, 276, 280, 288, 334, 365, 386, 413, 450, 467, 470, 502, 502, 506, 507], "ζ = 1/4*": [26, 36, 47, 57, 68, 70, 85, 90, 93, 98, 99, 106, 106, 112, 113, 114, 118, 120, 125, 131, 134, 139, 141, 145, 146, 150, 151, 154, 157, 158, 159, 160, 162, 163, 168, 169, 179, 181, 190, 192, 208, 208, 249, 261, 272, 272, 278, 283, 293, 325, 374, 388, 419, 446, 466, 470, 499, 502, 506, 508], "ζ = 1/2": [50, 50, 67, 67, 72, 72, 82, 83, 93, 94, 100, 100, 106, 107, 107, 107, 118, 119, 128, 128, 130, 130, 144, 144, 148, 148, 153, 153, 156, 157, 162, 163, 164, 166, 167, 169, 177, 178, 188, 188, 213, 213, 252, 253, 272, 273, 281, 281, 309, 309, 384, 385, 433, 435, 465, 469, 498, 501, 506, 508]}, "(0, ζ, 0)": {"ζ = 0": [0, 0, 0, 65, 65, 76, 85, 90, 93, 102, 107, 109, 109, 110, 115, 121, 123, 124, 124, 130, 136, 138, 141, 142, 148, 150, 151, 154, 156, 157, 160, 162, 164, 168, 169, 175, 179, 187, 194, 196, 197, 199, 255, 264, 268, 271, 276, 280, 324, 328, 376, 377, 386, 413, 467, 483, 502, 502, 505, 506], "ζ = 1/4*": [20, 25, 32, 55, 69, 70, 73, 89, 99, 103, 104, 105, 108, 111, 114, 120, 123, 124, 129, 131, 135, 138, 143, 144, 146, 150, 154, 154, 156, 157, 158, 163, 166, 167, 169, 173, 178, 185, 194, 195, 197, 199, 256, 262, 268, 270, 276, 279, 322, 326, 375, 376, 390, 409, 469, 480, 502, 502, 505, 506], "ζ = 1/2": [39, 39, 48, 49, 60, 60, 73, 75, 100, 101, 106, 106, 112, 113, 114, 114, 123, 123, 131, 132, 139, 140, 142, 142, 148, 149, 152, 153, 157, 158, 164, 164, 166, 168, 168, 170, 180, 180, 194, 194, 198, 199, 258, 260, 269, 270, 277, 278, 321, 324, 375, 375, 397, 401, 473, 475, 502, 502, 504, 505]}, "(0, 0, ζ)": {"ζ = 0": [0, 0, 0, 46, 65, 76, 85, 90, 93, 101, 103, 107, 109, 110, 115, 121, 123, 123, 124, 130, 134, 138, 140, 142, 145, 148, 150, 151, 154, 156, 158, 160, 162, 164, 168, 177, 178, 190, 195, 196, 196, 199, 254, 256, 270, 271, 280, 288, 318, 325, 365, 376, 386, 413, 466, 469, 501, 504, 505, 577], "ζ = 1/4*": [58, 65, 76, 77, 83, 87, 92, 95, 101, 102, 104, 107, 109, 110, 116, 122, 127, 128, 129, 131, 137, 138, 141, 144, 147, 154, 158, 159, 160, 161, 166, 168, 173, 177, 179, 182, 200, 203, 210, 211, 227, 230, 242, 248, 253, 253, 276, 301, 310, 315, 373, 376, 393, 403, 425, 427, 513, 524, 527, 561], "ζ = 1/2": [74, 89, 94, 96, 96, 98, 100, 103, 103, 108, 112, 117, 119, 120, 121, 122, 124, 126, 133, 133, 138, 139, 140, 141, 155, 156, 156, 162, 164, 170, 171, 173, 177, 178, 179, 182, 191, 207, 211, 219, 244, 251, 262, 266, 268, 276, 277, 278, 307, 311, 378, 379, 396, 401, 404, 404, 510, 525, 529, 542]}}, "density_of_states": {"bin_width_cm-1": 40, "percent_of_modes": [1, 6, 18, 22, 16, 6, 9, 5, 0, 5, 4, 1, 4, 3, 0]}, "mean_frequency_cm-1": 209, "mean_frequency_by_element_cm-1": {"Sr": 128, "Fe": 169, "O": 348, "Se": 141}, "debye_temperature_of_the_mean_frequency_K": 401, "widest_gap_cm-1": 25, "branch_groups": [{"branches": 50, "range_cm-1": [0, 335], "kinetic_energy_percent": {"Fe": 34, "Se": 24, "Sr": 24, "O": 18}}, {"branches": 6, "range_cm-1": [360, 483], "kinetic_energy_percent": {"O": 89, "Fe": 10}}, {"branches": 4, "range_cm-1": [498, 577], "kinetic_energy_percent": {"O": 92}}], "zero_point_energy_meV_per_atom": 38.8, "vibrational_free_energy_meV_per_atom": {"50 K": 38, "100 K": 35, "200 K": 19, "298 K": -8, "600 K": -131, "1000 K": -353}, "vibrational_entropy_J_per_K_mol_atoms": {"50 K": 2.7, "100 K": 9.7, "200 K": 21.7, "298 K": 30.3, "600 K": 46.7, "1000 K": 59.2}, "isochoric_heat_capacity_J_per_K_mol_atoms": {"50 K": 6.2, "100 K": 13.9, "200 K": 20.3, "298 K": 22.5, "600 K": 24.3, "1000 K": 24.7}, "isochoric_specific_heat_at_298_K_J_per_g_K": 0.41, "mean_on_site_force_constant_N_per_m": {"Sr": 96, "Fe": 118, "O": 128, "Se": 102}, "rms_displacement_along_one_axis_at_298_K_Å": {"Sr": 0.093, "Fe": 0.096, "O": 0.095, "Se": 0.086}, "rms_displacement_along_one_axis_at_0_K_Å": {"Sr": 0.042, "Fe": 0.047, "O": 0.061, "Se": 0.041}, "rms_displacement_by_axis_at_298_K_Å": {"Sr": {"a": 0.096, "b": 0.099, "c": 0.082}, "Fe": {"a": 0.091, "b": 0.11, "c": 0.084}, "O": {"a": 0.093, "b": 0.109, "c": 0.081}, "Se": {"a": 0.09, "b": 0.087, "c": 0.08}}}, "ground_state": {"method": "r²SCAN", "program": "dft", "energy_above_hull_meV_per_atom": 101, "magnetic_order": "antiferromagnetic"}, "notes_on_the_results": {"notes": ["The zone's boundary is listed only where a wave doubles the cell. The softest mode there has 33% of its kinetic energy on Fe, 32% on Sr and 27% on Se, and moves the atoms mostly along a.", "The forces are those of its calculated antiferromagnetic order at 0 K.", "The remaining notes are on the crystal's structure and ground state.", "In its magnetic order, a distortion shifts atoms by up to 0.04 Å, which is averaged out in the structure that is given.", "Without a U, the gap in r²SCAN of a compound with moments on an open d shell can be several times too narrow."]}, "run_times": {"this_property": ["r²SCAN single point, 279 runs (spin-polarised): from 1.8 min (40 atoms, 96 k-points) to 6.3 min (80 atoms, 48 k-points) on 16 vCPUs (AMD EPYC), summing to 20 h.", "PBEsol+U single point, 3 runs (40 atoms, spin-polarised): from 22 s (18 k-points) to 62 s (60 k-points) on 16 vCPUs (AMD EPYC), summing to 1.8 min.", "PBEsol+U search for the lowest filling of the orbitals (40 atoms, 9 k-points, spin-polarised, light settings): 87 s on 16 vCPUs (AMD EPYC).", "PBEsol+U relaxation (40 atoms, 18 k-points, spin-polarised, 5 steps): 47 s on 16 vCPUs (AMD EPYC).", "PBEsol+U single point with band energies, 3 runs (40 atoms, 60 k-points, spin-polarised): from 84 s (bands at 27 k-points) to 2.7 min (bands at 54 k-points) on 16 vCPUs (AMD EPYC), summing to 6.5 min.", "PBEsol+U DFPT permittivity and Born charges with their ground state (40 atoms, 36 k-points, spin-polarised): 1.7 h on 32 vCPUs (Intel Xeon).", "phonopy, phonon spectrum and thermal properties from given force constants (20 atoms): 12 s on 4 vCPUs (Intel Xeon).", "phonopy, phonon density of states from given force constants (20 atoms): 4 s on 4 vCPUs (Intel Xeon).", "phonopy, phonon dispersion from given force constants (20 atoms): 2 s on 4 vCPUs (Intel Xeon).", "Together these used 372 vCPU-hours."]}}